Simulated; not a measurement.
{"formula": "HfRhGa4", "space_group": "Cmcm", "property": "electric field gradients and quadrupole couplings", "method": {"name": "r²SCAN", "program": "dft", "known_error": "In our tests on 74 crystals, 83 quadrupole couplings of various elements lay typically 10% from the measured ones, and within 25% four times in five, though small ones can be far off."}, "notes": ["The gradients are for atoms at rest. Vzz is the tensor's principal value of largest size. A coupling is the size of eQVzz/h, for the isotope's tabulated quadrupole moment Q (Stone, IAEA, INDC(NDS)-0833, 2021). A site's number counts its element's sites in the structure's order.", "Spin–orbit coupling is left out, which can move the gradients at and beside Hf. In our tests it moved some heavy elements' by next to nothing, and Bi's in Bi₂Se₃ by over half."], "caution": "Some of these results are doubtful; see the notes after them.", "values": {"sites": {"Hf": {"Vzz_1e21_V_per_m2": 15.6, "asymmetry": 0.8, "isotope": "177Hf", "quadrupole_coupling_size_MHz": 1269, "highest_NQR_line_MHz": 253}, "Rh": {"Vzz_1e21_V_per_m2": 5.04, "asymmetry": 0.49}, "Ga1": {"Vzz_1e21_V_per_m2": -5.67, "asymmetry": 0.91, "Vzz_axis": "at 15° to its shortest bond (to Ga)", "isotope": "69Ga", "quadrupole_coupling_size_MHz": 23.4, "highest_NQR_line_MHz": 13.3}, "Ga2": {"Vzz_1e21_V_per_m2": -14.3, "asymmetry": 0.16, "Vzz_axis": "along b (towards a neighbouring Rh)", "isotope": "69Ga", "quadrupole_coupling_size_MHz": 59.1, "highest_NQR_line_MHz": 29.7}, "Ga3": {"Vzz_1e21_V_per_m2": 5.84, "asymmetry": 0.18, "Vzz_axis": "towards a neighbouring Ga", "isotope": "69Ga", "quadrupole_coupling_size_MHz": 24.1, "highest_NQR_line_MHz": 12.1}}}, "structure": {"cell": {"a": 4.078, "b": 14.841, "c": 6.532}, "sites": [["Hf", "4c", 0, 0.3735, 0.25], ["Rh", "4c", 0, 0.7203, 0.25], ["Ga", "4a", 0, 0, 0], ["Ga", "4c", 0, 0.557, 0.25], ["Ga", "8f", 0, 0.1763, 0.0454]], "relaxed_in": "r²SCAN", "starting_structure": "a calculated one from the Alexandria database"}, "ground_state": {"method": "r²SCAN", "program": "dft", "energy_above_hull_meV_per_atom": 103, "magnetic_order": "none"}, "notes_on_the_results": {"notes": ["By Löwdin's projections, Ga1's p orbital along the axis of Vzz holds 0.78 electrons, and the two across it 0.66 each on average; Ga2's p orbital along the axis of Vzz holds 0.86 electrons, and the two across it 0.62 each on average; Ga3's p orbital along the axis of Vzz holds 0.68 electrons, and the two across it 0.79 each on average. These counts move charge from anions to cations, so they compare only between sites with like neighbours, and to about 0.03 electron. In our tests such counts followed large changes of a gradient, but not always those of about 10%.", "At Hf and Rh, a coarser mesh of k-points may change the gradient by up to a quarter, or by 0.04 × 10²¹ V/m² where it is small.", "Where the asymmetry is near 1, Vzz's sign and axis say little."]}, "run_times": {"this_property": ["r²SCAN single point with electric field gradients, 2 runs (12 atoms): 15 s (480 k-points) and 16 s (1,080 k-points) on 16 vCPUs.", "r²SCAN single point (12 atoms, 480 k-points): 29 s on 16 vCPUs (Intel Xeon).", "Together these used 16 vCPU-minutes."]}}